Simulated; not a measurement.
{"formula": "V2Co2Rh", "space_group": "P4/mbm", "property": "optical response and colour of a metal", "method": {"name": "r²SCAN", "program": "dft", "known_error": "In our tests on 21 metals, its reflectance near 633 nm missed the measured one by 4 percentage points in the median, but by 19 to 28 in copper, TiN and AuAl₂, and in an earlier test by 38 in VN."}, "notes": ["The spectrum is that of independent particles, without local fields or spin–orbit coupling. The free electrons' damping isn't calculated, but taken as 0.1 eV. The transitions between bands are smeared by 0.1 eV, and their lifetimes, which would smooth peaks and dips, are left out.", "A reflectance is a flat surface's at normal incidence, and the colour is that of its mirror reflection in daylight. They and ε are means over polarisations. The film is free-standing and has that mean ε, and the sunlight is AM1.5G. The sphere is far smaller than the wavelength, and a value for a range is a mean over photon energy.", "These are the figures of the magnetic order that is given, and can change much with that order. The plasma energy and colour can be far off if the moments are false.", "The lowest plasmon is taken as the first energy at which ε₁ rises through zero with an ε₂ under 2, or under 5 if that zero is sharp. The strongest peak of energy loss can lie far higher. Over 8 eV ε₁ often grazes zero, so the plasmon can be many eV wide, and another zero could have counted. Its energy hasn't been tested against measurement.", "The remaining notes are on the crystal's structure and ground state.", "r²SCAN puts the magnetic metals Cr, Fe and Co too low in energy beside many of their compounds, so one that has been made can seem unstable, most of all where that element is among its competing phases."], "caution": "The crystal's structure or ground state is in some doubt; see the notes after the results.", "structure": {"cell": {"a": 6.612, "c": 2.754}, "sites": [["V", "4g", 0.172, 0.672, 0], ["Co", "4h", 0.3708, 0.8708, 0.5], ["Rh", "2b", 0, 0, 0.5]], "relaxed_in": "r²SCAN", "starting_structure": "a calculated one from the Alexandria database"}, "values": {"unscreened_plasma_energy_of_free_electrons_eV": 3.23, "least_unscreened_plasma_energy_over_polarisations_eV": 2.54, "polarisation_of_plasmon_and_onset": "along c", "lowest_plasmon_eV": 11.13, "interband_onset_eV": null, "reflectance_percent": {"450 nm": 68, "550 nm": 66, "633 nm": 63, "650 nm": 63}, "permittivity_at_633_nm": {"ε1": 11, "ε2": 46}, "interband_ε2": {"0.5 eV": 75, "0.75 eV": 55, "1 eV": 46, "1.25 eV": 42, "1.5 eV": 41, "2 eV": 46, "3 eV": 31, "5 eV": 8.6}, "colour_CIELAB": {"L*": 84, "a*": -1, "b*": -2, "C*": 2}, "sunlight_absorbed_by_an_opaque_piece_percent": 36, "daylight_through_a_10_nm_film_percent": 8, "width_of_hyperbolic_range_eV": 0.0, "absorption_of_a_small_sphere_in_water_um2_per_um3": {"400 to 700 nm": 6.3, "700 to 1350 nm": 2.7}, "mean_interband_ε2_from_800_to_2500_nm": 49}, "ground_state": {"method": "r²SCAN", "program": "dft", "energy_above_hull_meV_per_atom": 107, "magnetic_order": "antiferromagnetic", "kind_of_order_is_decided_in_this_method": false}, "notes_on_the_results": {"notes": ["The free electrons' plasma energy is 3.23 eV (2.5 across c and 4.3 along c). The plasmon is given for light polarised along c, where the crystal conducts best. That polarisation's ε₁ first rises through zero at 0.99 eV, but with an ε₂ of 45 that is too damped to count as a plasmon. The lowest zero that is sharp, or has little loss, is the plasmon at 11.13 eV.", "Up to 8 eV, the mean ε₂ of the transitions between bands has a local peak of 4.3 at 7.3 eV. For light polarised along c, the ε₂ of the transitions between bands is already over 1 at 0.3 eV, the lowest energy that is looked at, so no onset is given. A clear window, in which it stays under 1 just above the plasmon, is looked for only where the plasmon lies under 5 eV.", "The absorption of a small sphere of it in water has no strong, clear peak between 0.5 and 5 eV, but rises to 43 μm² per μm³ by 5 eV. The sphere's plasmon needs ε₁ near −3.5 and a small ε₂.", "From 0.38 eV to 0.99 eV, ε₁ is negative for one polarisation and positive for another. But to count as hyperbolic it has to be larger in size than ε₂ in both, and no such range is 0.05 eV wide. Within that stretch it comes nearest at 0.66 eV, where ε is 19 + 59i across c and −24 + 76i along c.", "The remaining notes are on the crystal's structure and ground state.", "The magnetic order is undecided, since the lowest states are too close to rank with confidence. DFT often gives a metal weak moments that the real one lacks, so this one's may not be real."]}, "run_times": {"this_property": ["r²SCAN single point with independent-particle optics (10 atoms, 704 k-points, 176-point k-mesh for the optics, 168 bands, k·p interpolation between the k-points, spin-polarised): 67 s on 16 vCPUs (AMD EPYC)."]}}